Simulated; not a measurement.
{"series": "CCHCHC*, on the clean faces of conductors", "what_changes": "the face", "about": "These values are gathered from the members' own records, and the series may have further members that aren't given here. A pair of members is compared in the methods that have both. The methods disagree on it if two put it in opposite orders, each by more than any stated margin, and it's otherwise too close to tell if one is within that margin. Signs are counted likewise. A percentage is null where the mean size is within the margin. Agreement between methods doesn't show that they're right.", "quantities": [{"quantity": "the energy of 4 CH4(g) → CCHCHC* + 7 H2(g), in eV", "methods_and_checks": ["Plane-wave PAW DFT. rev-vdW-DF2 made the structures and vibrations, from starts that learned potentials proposed, and r²SCAN+rVV10, optB88-vdW and RPBE are single points on those structures. optB88-vdW is close kin to rev-vdW-DF2, so their agreement shows little, and RPBE has no dispersion, so it binds large fragments too weakly. A star marks what is adsorbed. Each fragment is alone in its cell on a clean face, where a film that grows is crowded and rough. Energies are electronic, with no zero-point energy unless they say so. Against 9 binding energies of H, O and small molecules on Ru, Rh and Ir, derived from measurements, the mean absolute error was 0.33 eV (29% of the mean size) in rev-vdW-DF2, 0.49 (43%) in r²SCAN+rVV10, 0.33 (29%) in optB88-vdW and 0.29 (25%) in RPBE. In rev-vdW-DF2, all of them were too strong. RPBE's error is mostly that of NH₃ and two alkanes, which it binds too weakly or not at all. In rev-vdW-DF2, 7 differences between them of over 0.2 eV (0.61 on average) were 25% off, and 100% had the right sign. So rev-vdW-DF2 missed our pass mark (0.2 eV and 25%, with differences under 50% off and 85% right in sign). Trends between faces are barely tested. No measured case had a halogen, a precursor or a large ligand, or was on Mo or a compound."], "members": [{"member": "C49-TiSi₂(021)", "rev-vdW-DF2": 4.76, "r²SCAN+rVV10": 5.29, "optB88-vdW": 4.75, "RPBE": 6.03}, {"member": "C54-TiSi₂(111)", "note": "It moves an atom of the slab by 0.94 Å, so it doesn't simply lie on the face as that was cut.", "rev-vdW-DF2": 5.17, "r²SCAN+rVV10": 5.89, "optB88-vdW": 5.19, "RPBE": 6.57}, {"member": "C54-TiSi₂(131)", "rev-vdW-DF2": 4.26, "r²SCAN+rVV10": 4.9, "optB88-vdW": 4.25, "RPBE": 5.64}, {"member": "Co(0001)", "note": "It changes the cell's moment by -4.0 μB in rev-vdW-DF2, but by -1.8 in r²SCAN+rVV10, so their magnetic states may differ.", "rev-vdW-DF2": 4.59, "r²SCAN+rVV10": 5.78, "optB88-vdW": 4.71, "RPBE": 6.21}, {"member": "Ir(100)", "rev-vdW-DF2": 3.58, "r²SCAN+rVV10": 3.9, "optB88-vdW": 3.78, "RPBE": 4.96}, {"member": "Ir(111)", "rev-vdW-DF2": 3.77, "r²SCAN+rVV10": 4.08, "optB88-vdW": 3.99, "RPBE": 5.19}, {"member": "Ir(211)", "rev-vdW-DF2": 3.72, "r²SCAN+rVV10": 4.06, "optB88-vdW": 3.92, "RPBE": 5.09}, {"member": "IrAl(110)", "rev-vdW-DF2": 5.12, "r²SCAN+rVV10": 5.66, "optB88-vdW": 5.23, "RPBE": 6.36}, {"member": "Mo(110)", "rev-vdW-DF2": 2.98, "r²SCAN+rVV10": 3.38, "optB88-vdW": 3.06, "RPBE": 4.27}, {"member": "Mo(321)", "rev-vdW-DF2": 2.86, "r²SCAN+rVV10": 3.35, "optB88-vdW": 3.04, "RPBE": 4.35}, {"member": "NbSi₂(10-12)", "rev-vdW-DF2": 4.2, "r²SCAN+rVV10": 4.71, "optB88-vdW": 4.21, "RPBE": 5.64}, {"member": "Ni(111)", "rev-vdW-DF2": 4.78, "r²SCAN+rVV10": 5.4, "optB88-vdW": 4.88, "RPBE": 6.26}, {"member": "Ni₂Al₃(10-11)", "rev-vdW-DF2": 4.56, "r²SCAN+rVV10": 4.98, "optB88-vdW": 4.49, "RPBE": 5.69}, {"member": "Pt(111)", "rev-vdW-DF2": 4.41, "r²SCAN+rVV10": 4.6, "optB88-vdW": 4.63, "RPBE": 5.93}, {"member": "Rh(100)", "rev-vdW-DF2": 3.5, "r²SCAN+rVV10": 3.82, "optB88-vdW": 3.71, "RPBE": 4.95}, {"member": "Rh(111)", "rev-vdW-DF2": 3.97, "r²SCAN+rVV10": 4.33, "optB88-vdW": 4.14, "RPBE": 5.41}, {"member": "Rh(211)", "rev-vdW-DF2": 3.69, "r²SCAN+rVV10": 4.01, "optB88-vdW": 3.9, "RPBE": 5.28}, {"member": "Ru(0001)", "rev-vdW-DF2": 3.38, "r²SCAN+rVV10": 3.81, "optB88-vdW": 3.55, "RPBE": 4.8}, {"member": "Ru(10-11)", "rev-vdW-DF2": 2.81, "r²SCAN+rVV10": 3.18, "optB88-vdW": 3.04, "RPBE": 4.29}, {"member": "Ru(10-15)", "rev-vdW-DF2": 3.12, "r²SCAN+rVV10": 3.52, "optB88-vdW": 3.35, "RPBE": 4.66}, {"member": "RuAl(110)", "rev-vdW-DF2": 4.22, "r²SCAN+rVV10": 4.67, "optB88-vdW": 4.29, "RPBE": 5.45}, {"member": "TiN(100)", "rev-vdW-DF2": 6.94, "r²SCAN+rVV10": 7.56, "optB88-vdW": 6.93, "RPBE": 8.37}, {"member": "W(110)", "rev-vdW-DF2": 2.58, "r²SCAN+rVV10": 2.81, "optB88-vdW": 2.72, "RPBE": 3.85}, {"member": "hexagonal MoSi₂(10-11)", "rev-vdW-DF2": 4.86, "r²SCAN+rVV10": 5.45, "optB88-vdW": 4.83, "RPBE": 6.31}, {"member": "tetragonal MoSi₂(110)", "rev-vdW-DF2": 4.08, "r²SCAN+rVV10": 4.5, "optB88-vdW": 4.13, "RPBE": 5.61}, {"member": "γ-TiAl(110)", "rev-vdW-DF2": 3.98, "r²SCAN+rVV10": 4.58, "optB88-vdW": 3.94, "RPBE": 5.36}, {"member": "θ-CuAl₂(001)", "rev-vdW-DF2": 5.39, "r²SCAN+rVV10": 6.07, "optB88-vdW": 5.18, "RPBE": 6.36}], "agreement": {"margin": 0.05, "all methods but RPBE": {"on_each_member's_sign": {"agree": 27, "disagree": 0}, "on_each_pair's_order": {"agree": 321, "disagree": 10, "too_close_to_tell": 20}}, "all methods": {"on_each_member's_sign": {"agree": 27, "disagree": 0}, "on_each_pair's_order": {"agree": 311, "disagree": 15, "too_close_to_tell": 25}}, "r²SCAN+rVV10 against rev-vdW-DF2": {"on_each_member's_sign": {"agree": 27, "disagree": 0}, "on_each_pair's_order": {"agree": 330, "disagree": 8, "too_close_to_tell": 13}, "mean_difference": 0.482, "mean_absolute_difference_as_percent_of_the_mean_size": 11.7, "mean_absolute_difference_in_changes_between_members_as_percent_of_their_mean_size": 19.6}, "optB88-vdW against rev-vdW-DF2": {"on_each_member's_sign": {"agree": 27, "disagree": 0}, "on_each_pair's_order": {"agree": 330, "disagree": 1, "too_close_to_tell": 20}, "mean_difference": 0.0948, "mean_absolute_difference_as_percent_of_the_mean_size": 3.0, "mean_absolute_difference_in_changes_between_members_as_percent_of_their_mean_size": 12.3}, "RPBE against rev-vdW-DF2": {"on_each_member's_sign": {"agree": 27, "disagree": 0}, "on_each_pair's_order": {"agree": 323, "disagree": 6, "too_close_to_tell": 22}, "mean_difference": 1.39, "mean_absolute_difference_as_percent_of_the_mean_size": 33.8, "mean_absolute_difference_in_changes_between_members_as_percent_of_their_mean_size": 14.7}}}]}